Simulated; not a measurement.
{"formula": "Sr2ScRuO6", "space_group": "Fm-3m", "property": "effective masses", "method": {"name": "r²SCAN without spin–orbit coupling or phonons, as the bare bands' conductivity masses, averaged over each edge's carriers at 300 K", "program": "The DFT code and BoltzTraP2 26.3.1", "known_error": "We have no test on magnets, whose masses depend strongly on the functional."}, "notes": ["The distance to the next band is the least at one k-point, among the states within 0.1 eV of the edge.", "The masses are averaged over magnetic domains.", "The moments are held in their order, which a real crystal may have lost at 300 K. Another order, even of nearly the same energy, can halve or double a heavy mass.", "The remaining notes are on the crystal's structure and ground state.", "r²SCAN can choose the wrong magnetic order, or give one to a crystal that really has none."], "caution": "Some of these results are doubtful; see the notes after them.", "structure": {"cell": {"a": 7.982}, "sites": [["Sr", "8c", 0.25, 0.25, 0.25], ["Sc", "4a", 0, 0, 0], ["Ru", "4b", 0.5, 0.5, 0.5], ["O", "24e", 0.2576, 0, 0]], "relaxed_in": "r²SCAN", "starting_structure": "a calculated one from the Alexandria database"}, "values": {"electron_mass_mₑ": 0.71, "electron_density_of_states_mass_mₑ": 1.6, "effective_density_of_conduction_states_at_300_K_per_cm3": 5.3e+19, "distance_to_the_next_conduction_band_of_its_spin_eV": 0.68, "hole_mass_mₑ": 1.9, "hole_density_of_states_mass_mₑ": 3.2, "effective_density_of_valence_states_at_300_K_per_cm3": 1.4e+20, "distance_to_the_next_valence_band_of_its_spin_eV": 0.35}, "ground_state": {"method": "r²SCAN", "program": "dft", "energy_above_hull_meV_per_atom": 8, "magnetic_order": "antiferromagnetic"}, "notes_on_the_results": {"notes": ["The gap of these bands, 0.62 eV, is well under HSE06's, 1.90, so their edges may be other states than the real ones, or have other shapes.", "The magnetic cell is twice as large as the crystal's primitive cell. That folds the bands, so the next band can be the same one, brought from another wavevector.", "The remaining notes are on the crystal's structure and ground state.", "The crystal lies 8 meV per atom above another structure of this formula, one from OQMD in space group C2/m.", "Without a U, the gap in r²SCAN of a compound with moments on an open d shell can be several times too narrow.", "The ground state leaves out spin–orbit coupling, which is strong on Ru, and can change or remove the moments, and with them the order and any gap."]}, "run_times": {"this_property": ["r²SCAN single point with band energies, 7 runs (20 atoms, 150 k-points, spin-polarised): from 11 s (bands at 2 k-points) to 37 s (bands at 320 k-points) on 16 vCPUs (AMD EPYC), summing to 3.0 min.", "BoltzTraP2, band interpolation and Boltzmann transport (20 atoms, 8 bands, 480 irreducible k-points): 9 s on 4 vCPUs (AMD EPYC).", "Together these used 48 vCPU-minutes."]}}